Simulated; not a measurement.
{"formula": "Rb2KBi2", "space_group": "C2/c", "property": "electric field gradients and quadrupole couplings", "method": {"name": "r²SCAN+rVV10", "program": "dft", "known_error": "In our tests on 74 crystals, none a known magnet or with a U, 83 quadrupole couplings lay typically 10% from the measured ones, but small ones can be far off, and in four salts with nearly degenerate d orbitals Fe's Mössbauer splittings were mostly 1.6 to 3 times too large."}, "notes": ["The gradients are for atoms at rest. Vzz is the tensor's principal value of largest size. A coupling is the size of eQVzz/h, for the isotope's tabulated quadrupole moment Q (Stone, IAEA, INDC(NDS)-0833, 2021, and for Bi arXiv:2503.19488). The gradients are calculated with harder PAW data than usual, which can change the gradients at elements other than Bi by about a tenth.", "Spin–orbit coupling is left out, which can move the gradients at and beside Bi. In our tests it moved some heavy elements' by next to nothing, and Bi's in Bi₂Se₃ by over half.", "The gradients are those of the magnetic state, whose order, uneven filling of the orbitals or slight distortion can give a site a gradient or an asymmetry that the structure's symmetry forbids. Where it makes a site's atoms differ, the largest is given. An NQR line leaves out the hyperfine field of that order, which would split it."], "caution": "Some of these results are doubtful; see the notes after them.", "values": {"sites": {"Rb": {"Vzz_1e21_V_per_m2": 2.17, "asymmetry": 0.14, "isotope": "87Rb", "quadrupole_coupling_size_MHz": 7.02, "highest_NQR_line_MHz": 3.52}, "K": {"Vzz_1e21_V_per_m2": -1.03, "asymmetry": 0.18, "isotope": "39K", "quadrupole_coupling_size_MHz": 1.5, "highest_NQR_line_MHz": 0.755}, "Bi": {"Vzz_1e21_V_per_m2": 66.8, "asymmetry": 0.64, "Vzz_axis": "towards a neighbouring Bi", "isotope": "209Bi", "quadrupole_coupling_size_MHz": 682, "highest_NQR_line_MHz": 110}}}, "structure": {"cell": {"a": 9.513, "b": 9.976, "c": 9.538, "beta": 103.91}, "sites": [["Rb", "8f", 0.2095, 0.0521, 0.4894], ["K", "4e", 0, 0.6553, 0.25], ["Bi", "8f", 0.102, 0.2825, 0.1536]], "relaxed_in": "r²SCAN+rVV10", "starting_structure": "a calculated one, made by putting other elements into a structure from the Materials Project or the Crystallography Open Database and relaxing it with the learned potential PET-OMat"}, "ground_state": {"method": "r²SCAN+rVV10", "program": "dft", "energy_above_hull_meV_per_atom": 44, "magnetic_order": "ferromagnetic", "kind_of_order_is_decided_in_this_method": false}, "notes_on_the_results": {"notes": ["By Löwdin's projections, Bi's p orbital along the axis of Vzz holds 1.02 electrons, and the two across it 1.52 each on average. These counts move charge from anions to cations, so they compare only between sites with like neighbours, and to about 0.03 electron. In our tests such counts followed large changes of a gradient, but not always those of about 10%.", "At Rb and K, a coarser mesh of k-points may change the gradient by up to a quarter, or by 0.04 × 10²¹ V/m² where it is small.", "The remaining notes are on the crystal's structure and ground state.", "The magnetic order is undecided, since a rougher run with opposed spins, which are slight within the atomic spheres, ended near or below parallel spins and wasn't followed up. DFT often gives a metal weak moments that the real one lacks, so this one's may not be real.", "The moments vanish in a run with spin–orbit coupling, so the magnetic order that is given may exist only without it."]}, "run_times": {"this_property": ["r²SCAN+rVV10 single point with electric field gradients, 2 runs (10 atoms, spin-polarised, 800 eV cutoff): 10 min (486 k-points) and 46 min (1,008 k-points) on 16 vCPUs (Intel Xeon).", "r²SCAN+rVV10 single point (10 atoms, 245 k-points, spin-polarised): 2.8 min on 16 vCPUs (Intel Xeon).", "Together these used 16 vCPU-hours."]}}